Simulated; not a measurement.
{"formula": "MnCr2TiSe6", "space_group": "R3", "property": "refractive index and optical absorption", "method": {"name": "r²SCAN by independent particles, moved to HSE06's gap, without excitons, local fields, phonons or spin–orbit coupling", "program": "dft", "known_error": "We have no test on magnets, and in our tests on 54 other crystals with direct gaps over 1.2 eV, it missed the refractive index measured below the gap by 3% on average."}, "notes": ["HSE06 can open a false gap in a magnetic chalcogenide, pnictide or intermetallic compound of V, Cr, Fe, Co or Ni that is really a metal, or make a real gap far too wide: in one of our tests three times the measured one.", "The onsets share the error of HSE06's gap. In our tests on 44 magnetic insulators of 3d metals, HSE06 missed the measured gap, mostly an edge of absorption, by 0.7 eV on average, and was usually too wide.", "Coordinates of k are in the reciprocal axes of the conventional cell.", "The remaining notes are on the crystal's structure and ground state.", "r²SCAN can choose the wrong magnetic order, or give one to a crystal that really has none."], "caution": "Some of these results are doubtful; see the notes after them.", "values": {"refractive_index_at_long_wavelengths": 4.46, "electronic_permittivity": 19.9, "refractive_index_at_589_nm": 2.97, "refractive_index_at_589_nm_by_polarisation": {"across c": 3.06, "along c": 2.81}, "birefringence_at_long_wavelengths": 0.274, "birefringence_at_589_nm": 0.25, "abbe_number": null, "onset_of_direct_absorption_at_1_per_μm_eV": 0.84, "onset_above_band_gap_eV": 0.29, "onset_of_direct_absorption_at_10_per_μm_eV": 0.91, "direct_absorption_at_589_nm_per_μm": 38, "efficiency_of_an_ideal_solar_cell_0.5_μm_thick_by_direct_absorption_percent": 13.4}, "structure": {"cell": {"a": 6.433, "c": 17.48}, "sites": [["Mn", "3a", 0, 0, 0], ["Cr", "3a", 0, 0, 0.1882], ["Cr", "3a", 0, 0, 0.6885], ["Ti", "3a", 0, 0, 0.5018], ["Se", "9b", 0.0159, 0.3483, 0.7639], ["Se", "9b", 0.0269, 0.6753, 0.2626]], "relaxed_in": "r²SCAN", "starting_structure": "a calculated one from the Alexandria database"}, "ground_state": {"method": "r²SCAN", "program": "dft", "energy_above_hull_meV_per_atom": 94, "magnetic_order": "ferromagnetic"}, "notes_on_the_results": {"notes": ["Every transition is moved up by 0.59 eV, which makes the least direct gap 0.84 eV, as in HSE06. The band gap in HSE06 is 0.54 eV, and without phonons nothing is absorbed between the two.", "The transition across r²SCAN's least direct gap, at a point near k = (0.18, −0.17, 1.12), is weak: its Kane energy 2|p|²/m is 0.32 eV, as a mean over polarisations (0.26 across c and 0.43 along c). The first transition at that point whose mean Kane energy is 1 eV or more lies 2.75 eV higher. But absorption is strong just above that gap, so the transition across the least direct gap doesn't describe the edge.", "Up to 8 eV, the mean ε₂, smoothed by 0.1 eV, has peaks of 22 at 1.1 eV and 12 at 3.5 eV.", "Light of 589 nm lies above the direct gap, so the index there is the real part of a complex one, which we haven't tested and which can change fast with the wavelength. The mean index doesn't rise from 656 nm to 486, where it is 3.51 and 3.12, so it has no Abbe number.", "Sunlight (AM1.5G) offers 65.1 mA/cm² above the band gap of 0.54 eV, of which a film 500 nm thick on a mirror, with no reflection at its front, absorbs 52.5 by direct transitions. With only the radiative loss of a perfect absorber with that gap, a film's efficiency would be 13.4%. That is as uncertain as the absorption near the edge.", "The shift exceeds the gap that it corrects, so the strength of the absorption near the edge is uncertain. Where that absorption is strong, the index is uncertain too, even at long wavelengths. In a magnet one shift for all transitions is crude, and those within an ion's own shell, which colour many such crystals, are missing.", "The remaining notes are on the crystal's structure and ground state.", "Calculated moments can open a gap as narrow as this crystal's in one that is really a metal, as r²SCAN's do in TaSe₂, though a real gap may also be wider."]}, "run_times": {"this_property": ["HSE06 single point with band energies, 5 runs (10 atoms, 50 k-points, spin-polarised): from 70 s (bands at 6 k-points) to 2.1 min (bands at 19 k-points) on 16 vCPUs (AMD EPYC), summing to 8.2 min.", "PBEsol+U single point, 6 runs (10 atoms, 16 k-points, spin-polarised): 10 to 17 s each on 4 vCPUs (AMD EPYC), summing to 88 s.", "PBEsol+U search for the lowest filling of the orbitals (10 atoms, 16 k-points, spin-polarised, light settings): 2.8 min on 4 vCPUs (AMD EPYC).", "r²SCAN single point with independent-particle optics (10 atoms, 6×6×6 k-mesh, 142 bands, k·p interpolation between the k-points, spin-polarised): 58 s on 16 vCPUs (AMD EPYC).", "r²SCAN single point with independent-particle optics (10 atoms, 6×6×6 k-mesh, 1 k-point for the optics, 33 empty bands, spin-polarised): 54 s on 16 vCPUs (AMD EPYC).", "Together these used 3.0 vCPU-hours."]}}